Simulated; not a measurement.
{"formula": "ScRhIrSi2", "space_group": "I-4m2", "property": "pair of antisites", "of": {"defect": "Ir and Rh on each other's sites", "charge": 0}, "method": {"name": "r²SCAN supercell, relaxed in a fixed cell", "program": "dft", "known_error": "It wasn't checked against measurement; in our tests larger cells changed it by up to 0.52 eV, and may change it by more where the two atoms aren't neighbours or leave their sites."}, "notes": ["Two nearby atoms of unlike elements, from among Ir, Rh, Sc and Si, were exchanged in a supercell of 60 atoms that repeats every 9.8 Å, and all atoms were relaxed in the fixed cell.", "The values leave out spin–orbit coupling."], "structure": {"cell": {"a": 3.987, "c": 9.75}, "sites": [["Sc", "2a", 0, 0, 0], ["Rh", "2c", 0, 0.5, 0.25], ["Ir", "2d", 0, 0.5, 0.75], ["Si", "4e", 0, 0, 0.3803]], "relaxed_in": "r²SCAN", "starting_structure": "a calculated one from the Open Quantum Materials Database"}, "values": {"energy_to_exchange_two_nearby_atoms_eV": 0.03}, "ground_state": {"method": "r²SCAN", "program": "dft", "energy_above_hull_meV_per_atom": 0, "magnetic_order": "none"}, "notes_on_the_results": {"notes": ["The cheapest pair is Ir–Rh (2.82 Å), whose exchange takes 0.03 eV.", "The mean distance to the atoms that were nearest to each site goes from 2.36 to 2.36 Å with Rh on Ir's site (4 Si) and from 2.36 to 2.37 Å with Ir on Rh's site (4 Si).", "A learned potential (PET-OMat) gave DFT its first guess, and found no other low minimum by pushing the atoms around this pair, leaving aside any in which it goes back. Further pairs were relaxed only with that potential, which puts Ir–Si (2.36 Å), Rh–Si (2.36 Å), Rh–Sc (3.15 Å) and 2 more higher, though it can misrank them."]}, "run_times": {"this_property": ["The learned potential PET-OMat, relaxations of a supercell with an antisite pair (60 atoms, 6 defect positions): 29 s on 16 vCPUs (Intel Xeon).", "r²SCAN relaxation in a fixed cell, 2 runs (60 atoms, 18 k-points, 4 steps): 33 s each on 16 vCPUs (AMD EPYC).", "r²SCAN single point, 3 runs (60 atoms): from 60 s (18 k-points, spin-polarised) to 3.7 min (175 k-points) on 16 vCPUs (AMD EPYC), summing to 6.0 min.", "r²SCAN single point, 2 runs (5 atoms): 15 s (216 k-points) and 84 s (2,100 k-points) on 4 vCPUs (Intel Xeon).", "Together these used 2.1 vCPU-hours.", "Its runs, timed or not, include those on the perfect crystal."]}}